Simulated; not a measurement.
{"formula": "Ba(OH)Br·4H2O", "space_group": "P-1", "property": "relaxed structure and formation energy", "method": {"name": "r²SCAN+rVV10", "program": "dft", "known_error": "On layered crystals in our tests, it missed measured formation enthalpies by 0.08 eV per atom and volumes by 1.9% on average. Its competing phases and elements may have used any of our builds. Put on one zero, their energies agreed within 0.13 meV per atom in nine of ten, but about one magnetic run in fifty ended in another state."}, "notes": ["The hull is built from a list of measured and predicted phases of these elements, in the same method. Most of those were relaxed by a learned potential and then loosely by DFT, which in a few left the potential's cell as it was.", "The formation energy leaves out zero-point energy, which matters with so much hydrogen.", "A label such as O1 counts that element's sites, in the structure's order.", "The formation energy is relative to bcc Ba, O₂ molecules, H₂ molecules and solid Br₂.", "Our list of phases has no other structure of this formula, so none was compared.", "The gap in r²SCAN+rVV10 is typically 20 to 30% too narrow, by our tests."], "structure": {"cell": {"a": 6.222, "b": 7.545, "c": 7.94, "alpha": 90.52, "beta": 107.48, "gamma": 90.35}, "sites": [["Ba", "2i", 0.1739, 0.0513, 0.2804], ["O", "2i", 0.1602, 0.8352, 0.5689], ["O", "2i", 0.1892, 0.8258, 0.9988], ["O", "2i", 0.2073, 0.1832, 0.8325], ["O", "2i", 0.4476, 0.1738, 0.6057], ["O", "2i", 0.4908, 0.2018, 0.1487], ["H", "2i", 0.1345, 0.7153, 0.5206], ["H", "2i", 0.1333, 0.2982, 0.8159], ["H", "2i", 0.1679, 0.7083, 0.0406], ["H", "2i", 0.298, 0.8254, 0.6751], ["H", "2i", 0.3176, 0.8126, 0.9456], ["H", "2i", 0.319, 0.1868, 0.9558], ["H", "2i", 0.3615, 0.1789, 0.6927], ["H", "2i", 0.4662, 0.3255, 0.1701], ["H", "2i", 0.519, 0.29, 0.6125], ["Br", "2i", 0.1662, 0.5013, 0.2859]], "relaxed_in": "r²SCAN+rVV10", "before_relaxation": {"source": "a guess, made by putting other elements into a known structure and scaling its cell", "space_group": "P-1", "cell": {"a": 6.133, "b": 7.871, "c": 7.926, "alpha": 90.47, "beta": 106.87, "gamma": 90.97}, "sites": [["Ba", "2i", 0.1742, 0.033, 0.2792], ["O", "2i", 0.1543, 0.8448, 0.5721], ["O", "2i", 0.1831, 0.8385, 0.9906], ["O", "2i", 0.2116, 0.1816, 0.8367], ["O", "2i", 0.4406, 0.1655, 0.5976], ["O", "2i", 0.4912, 0.1785, 0.1542], ["H", "2i", 0.119, 0.7311, 0.5379], ["H", "2i", 0.1532, 0.2923, 0.8262], ["H", "2i", 0.1543, 0.7277, 0.0119], ["H", "2i", 0.2914, 0.8394, 0.6718], ["H", "2i", 0.3146, 0.8335, 0.9416], ["H", "2i", 0.3195, 0.1759, 0.9545], ["H", "2i", 0.3599, 0.17, 0.6852], ["H", "2i", 0.4705, 0.2919, 0.1728], ["H", "2i", 0.4907, 0.2752, 0.5915], ["Br", "2i", 0.1682, 0.4944, 0.2843]]}}, "values": {"formation_energy_eV_per_atom": -1.373, "energy_above_hull_meV_per_atom": 4, "cohesive_energy_eV_per_atom": 3.81, "band_gap_eV": 4.78, "gap_is_direct": true, "least_direct_gap_eV": 4.78, "density_g_per_cm3": 2.86, "volume_Å3_per_atom": 11.11, "magnetic_order": "none", "dimensions_of_bonding": 2, "is_polar": false, "nearest_neighbours_Å": {"O–H": 0.97, "H–Br": 2.36, "Ba–O": 2.74}, "neighbours": {"Ba": "8 O at 2.74 to 2.86 Å and 1 Br at 3.40 Å [1 more Br at 4.15 Å]", "O1, O2 and O4": "2 H at 0.97 to 1.01 Å (104 to 105° apart) and 2 Ba at 2.78 to 2.85 Å (Ba–O–Ba 102 to 112°)", "O3": "2 H at 0.98 and 1.02 Å (106° apart) and 1 Ba at 2.86 Å", "O5": "1 H at 0.97 Å and 1 Ba at 2.74 Å", "H1, H3 and H8": "1 O at 0.97 Å, facing 1 Br at 2.51 to 2.67 Å (O–H···Br 135 to 151°)", "H2 and H9": "1 O at 0.97 to 0.98 Å, facing 1 Br at 2.36 to 2.44 Å (O–H···Br 154 to 157°)", "H4, H5, H6 and H7": "1 O at 0.99 to 1.02 Å, facing 1 O at 1.59 to 1.67 Å (O–H···O 176 to 178°)", "Br": "1 H at 2.36 Å (bonded to another atom) and 1 Ba at 3.40 Å"}, "lowest_mixture_of_other_formulas": [{"formula": "Ba(OH)Br·2H2O", "space_group": "P4/nmm", "share_of_atoms": 0.625, "formation_energy_eV_per_atom": -1.563, "structure_is_from": "the Materials Project"}, {"formula": "H2O", "space_group": "R-3", "share_of_atoms": 0.375, "formation_energy_eV_per_atom": -1.067, "structure_is_from": "the Materials Project"}], "energy_above_that_mixture_meV_per_atom": 4}, "notes_on_the_results": {"notes": ["DFT reaches this structure both by itself and after a learned potential has taken the relaxation's first steps. No distortion of lower symmetry was looked for, except any that an order of spins or orbitals brings, so the crystal may be unstable against one.", "Through its 8 O and 1 Br, Ba shares edges with 3 Ba.", "The strongest bonds, judged by their lengths, form layers, and the shortest contact between those is H–Br at 2.36 Å. Between atoms other than H it is O–Br at 3.28 Å.", "No moments survive from a start with parallel spins.", "The band gap is direct, at Γ."]}, "run_times": {"relaxation_and_ground_state": ["The learned potential PET-MAD, first guess at the structure, which DFT may not use (32 atoms): 15 s on 4 vCPUs (AMD EPYC).", "r²SCAN+rVV10 single point, 2 runs (32 atoms, 24 k-points, spin-polarised): 5 to 13 s each on 16 vCPUs.", "r²SCAN+rVV10 relaxation, 4 runs (32 atoms): from 14 s (24 k-points, 5 steps) to 22 s (120 k-points, 2 steps) on 16 vCPUs (Intel Xeon), summing to 71 s.", "r²SCAN+rVV10 single point with band energies, 2 runs (32 atoms, 24 k-points): 5 s (bands at 8 k-points) and 17 s (bands at 102 k-points) on 16 vCPUs (Intel Xeon).", "Together these used 31 vCPU-minutes."]}}